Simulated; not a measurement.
{"material": "amorphous SiO₂/largely crystalline HfO₂ with an oxide layer of 75% Sr and 25% Ca", "family": "dipole layers between amorphous silica and largely crystalline hafnia", "design": {"dopant": "Sr", "codopant": "Ca", "share": 25}, "added_cations_1e14_per_cm2": {"Ca": 1.81, "Sr": 5.44}, "method": "Learned potentials made this structure. NEP89 quenched the two films, and PET-MAD relaxed them, and then, with every mass set to 25 u, melted the middle of the stack at 5000 K, held it at 3200 K for 4.5 ps, cooled it to 1400 K in 9 ps and then to 100 K, and relaxed it. r²SCAN at 500 eV (PAW, Γ point, dipole correction) then relaxed it for up to 12 steps, towards 0.12 eV/Å. Atoms tagged 0 stayed where the potentials put them, and those tagged 2 moved as one body. The undoped stacks' and crystalline oxides' values were calculated beforehand in the DFT code, with the same PAW files. A threshold shift is the vacuum step of a blank, which is the same stack with a layer of HfO₂, less this stack's.", "check_against_measurements": "This method missed its check: for six elements, differences between mean shifts were 0.32 V off, where 0.25 was allowed and predicting no change gives 0.44. That supports a large change's direction, and not its size. The other quantities are unchecked. No measured shift was compared for Ca. Measured with Sr alone, in other stacks: the most negative of five caps of unknown dose (Kirsch et al., Applied Physics Letters, 2008), whose shifts were 0.25 to 0.6 V in size (Sivasubramani et al., VLSI Symposium 2007).", "limits": "There is no silicon channel, gate metal or fixed charge, and the layer was put at the interface by hand. The potentials have no explicit long-range electrostatics. PET-MAD's energies favour large dipoles more than r²SCAN's do, so it probably exaggerates differences between layers. The slab's free faces can set its gap. The melt's height is fixed by an assumed volume for each oxide, which the added thickness mostly repeats.", "note": "This is one small glass. Its step scatters from glass to glass by 0.6 to 1.2 V, depending on the layer, so only the mean of many is a prediction. A state's shares are as the DFT code divides it among the atoms, and another division would give other shares.", "zero_of_the_shifts": "The blank only adds HfO₂ to HfO₂, which should shift nothing, yet its vacuum step lies 0.26 ± 0.05 V from that of the stack with no layer, for an unknown cause. So the zero of these shifts is unsure by about that much, and those from the blank were mostly more negative than the measured ones.", "threshold_shift_of_all_cells_V": {"mean": -1.085, "standard_error": 0.088, "cells": 127, "mean_from_the_stack_with_no_layer": -0.816}, "r2SCAN": {"vacuum_step_hafnia_less_silica_eV": 1.832, "slab_gap_eV": 1.972, "highest_filled_state_shares": {"Si": 0.0, "O": 0.93, "Hf": 0.05, "Sr": 0.02, "Ca": 0.0}, "lowest_empty_state_shares": {"Si": 0.26, "O": 0.69, "Hf": 0.0, "Sr": 0.04, "Ca": 0.0}, "threshold_shift_V": -3.358, "largest_force_left_eV_per_angstrom": 0.103, "dopants": {"Ca": {"effective_coordination_number": 4.22, "oxygen_bond_angstrom": 2.281, "share_of_its_oxygens_on_Si": 0.57, "share_of_its_oxygens_on_Hf": 0.43}, "Sr": {"effective_coordination_number": 4.5, "oxygen_bond_angstrom": 2.481, "share_of_its_oxygens_on_Si": 0.54, "share_of_its_oxygens_on_Hf": 0.46}}, "Si_O_Si_bridges": 43, "oxygens_on_one_Si": 9, "O_O_bonds": 0}, "structure_from_the_learned_potentials": {"cell_angstrom": [10.5, 10.5, 29.0], "elements": "Si Si O O Si O Si O Si Si O O O O O O Si O O Si O O Si O O O O O Si O O O O Si O O Si Si O O Si O Si Si O O Si Si O O O O O O Si O O O O O O O Si O O Si O Si Si O O Si O O O Hf Hf O Hf Hf O Hf Hf O O O O O O Hf O O O O O O O O O Hf Hf O O O Hf Hf O O O Hf O O O O Hf O Hf O O Hf Hf O Hf Hf Hf Hf O O O O O Hf O Hf O O O O O Hf O O O Hf Sr O O Sr O O Sr Sr O Sr Ca Sr O O O Ca", "tags": "1010111100011110001000011011000000011001111000111010100111000110000100011122122211121221221112212221211211121222212111221211212111222211212111221111111111111111", "positions_angstrom": [[10.199, 5.171, 10.832], [3.743, 7.962, 6.131], [3.273, 8.204, 11.889], [6.683, 7.696, 8.026], [9.109, 8.888, 12.034], [9.956, 6.388, 9.794], [4.274, 8.27, 13.065], [2.697, 5.627, 9.205], [7.82, 4.75, 7.184], [2.595, 2.684, 7.46], [5.491, 1.182, 6.297], [2.595, 2.867, 11.803], [5.81, 8.367, 12.568], [2.399, 5.767, 16.221], [5.853, 9.713, 10.281], [7.615, 5.301, 8.702], [2.109, 6.927, 8.44], [10.08, 1.79, 8.296], [5.961, 6.925, 10.357], [6.416, 6.373, 8.91], [4.412, 10.348, 8.259], [3.906, 3.559, 7.779], [4.159, 0.345, 6.723], [5.02, 1.424, 14.639], [7.922, 8.328, 11.066], [9.396, 4.462, 7.02], [4.091, 8.28, 14.594], [4.271, 1.281, 10.492], [6.806, 7.455, 6.414], [1.114, 6.364, 7.308], [6.284, 1.548, 8.793], [2.072, 2.208, 8.896], [2.573, 7.153, 5.278], [4.028, 4.717, 8.9], [5.128, 5.672, 8.247], [0.035, 3.824, 9.987], [10.233, 7.94, 9.482], [6.64, 1.864, 7.228], [7.368, 5.939, 6.158], [0.651, 5.688, 12.078], [1.381, 1.861, 12.328], [8.887, 5.082, 11.849], [5.64, 2.775, 14.013], [9.496, 8.738, 6.486], [3.752, 9.564, 5.831], [1.523, 3.654, 6.787], [4.121, 2.754, 11.277], [0.55, 2.355, 9.481], [4.43, 3.983, 10.263], [0.493, 5.216, 5.091], [9.493, 7.607, 13.009], [6.892, 3.44, 6.951], [7.276, 2.513, 13.903], [9.544, 8.254, 8.047], [1.056, 6.641, 5.716], [10.207, 8.968, 10.755], [1.368, 8.043, 9.306], [0.56, 1.441, 10.824], [3.296, 7.754, 7.695], [2.926, 1.389, 6.569], [8.011, 1.134, 6.831], [0.3, 2.668, 13.146], [9.769, 5.978, 13.023], [10.473, 7.84, 5.533], [5.292, 7.533, 5.798], [9.605, 1.288, 6.802], [10.063, 10.273, 6.421], [5.268, 0.484, 9.486], [0.107, 3.94, 6.083], [7.954, 8.522, 5.944], [10.096, 2.412, 5.694], [6.338, 8.354, 11.036], [5.84, 2.186, 20.26], [5.722, 0.506, 18.105], [1.951, 3.993, 22.092], [8.671, 0.492, 23.474], [7.07, 2.062, 18.517], [4.669, 7.498, 21.899], [3.424, 0.494, 23.484], [6.085, 2.244, 22.374], [7.703, 2.259, 16.695], [1.709, 9.273, 18.213], [2.062, 2.245, 18.057], [9.922, 3.997, 21.888], [6.17, 4.022, 18.396], [9.921, 0.495, 21.892], [4.72, 2.248, 23.85], [8.748, 2.524, 19.538], [4.67, 0.498, 21.896], [0.838, 5.744, 22.374], [0.418, 7.186, 18.103], [5.459, 4.211, 14.721], [0.575, 0.703, 18.252], [9.919, 7.496, 21.889], [1.95, 7.496, 22.094], [3.079, 0.318, 17.954], [9.968, 2.247, 23.848], [7.528, 9.245, 23.898], [7.528, 5.74, 23.903], [6.866, 9.242, 18.227], [6.085, 9.244, 22.376], [7.439, 5.983, 16.648], [7.518, 9.241, 16.386], [2.278, 2.245, 23.909], [9.88, 7.286, 19.764], [9.872, 0.691, 19.761], [0.691, 5.729, 20.285], [2.279, 9.245, 23.908], [8.749, 5.458, 19.532], [3.423, 7.495, 23.486], [7.2, 0.494, 22.082], [4.67, 4.002, 21.898], [1.95, 0.495, 22.096], [8.142, 0.154, 18.966], [0.837, 2.244, 22.377], [3.369, 2.202, 19.77], [7.058, 5.943, 18.567], [3.374, 5.736, 19.82], [9.969, 9.241, 23.848], [8.674, 7.491, 23.475], [10.116, 3.981, 19.767], [7.527, 2.242, 23.897], [4.356, 0.433, 19.704], [4.309, 7.572, 19.772], [0.836, 9.244, 22.377], [2.064, 5.732, 18.13], [7.2, 3.995, 22.084], [1.164, 9.205, 16.379], [0.7, 3.993, 18.088], [5.787, 9.238, 20.192], [7.197, 7.492, 22.09], [3.423, 3.994, 23.485], [9.969, 5.742, 23.845], [8.673, 3.992, 23.473], [0.678, 2.278, 20.308], [3.187, 9.292, 20.042], [4.72, 5.745, 23.86], [8.204, 7.819, 18.839], [2.277, 5.745, 23.905], [4.524, 3.976, 19.697], [0.265, 9.211, 20.036], [5.844, 5.821, 20.283], [4.722, 9.247, 23.854], [6.083, 5.742, 22.381], [2.888, 0.169, 15.3], [9.706, 5.435, 14.495], [2.064, 2.226, 16.132], [2.233, 9.9, 10.729], [3.324, 3.993, 18.044], [5.23, 2.84, 12.39], [8.68, 2.117, 12.174], [4.75, 6.277, 15.995], [8.829, 10.248, 12.753], [1.417, 4.099, 14.945], [7.083, 0.633, 15.318], [9.523, 7.805, 16.129], [5.64, 7.477, 18.167], [2.999, 7.623, 18.148], [2.008, 0.498, 12.83], [7.76, 4.146, 15.512]]}, "structure_after_r2SCAN": {"cell_angstrom": [10.5, 10.5, 29.0], "elements": "Si Si O O Si O Si O Si Si O O O O O O Si O O Si O O Si O O O O O Si O O O O Si O O Si Si O O Si O Si Si O O Si Si O O O O O O Si O O O O O O O Si O O Si O Si Si O O Si O O O Hf Hf O Hf Hf O Hf Hf O O O O O O Hf O O O O O O O O O Hf Hf O O O Hf Hf O O O Hf O O O O Hf O Hf O O Hf Hf O Hf Hf Hf Hf O O O O O Hf O Hf O O O O O Hf O O O Hf Sr O O Sr O O Sr Sr O Sr Ca Sr O O O Ca", "tags": "1010111100011110001000011011000000011001111000111010100111000110000100011122122211121221221112212221211211121222212111221211212111222211212111221111111111111111", "positions_angstrom": [[10.174, 5.147, 10.794], [3.743, 7.962, 6.131], [3.392, 8.212, 11.994], [6.683, 7.696, 8.026], [9.081, 8.832, 12.003], [9.966, 6.358, 9.732], [4.409, 8.222, 13.162], [2.701, 5.627, 9.193], [7.82, 4.75, 7.184], [2.595, 2.684, 7.46], [5.491, 1.182, 6.297], [2.561, 2.921, 11.718], [5.918, 8.355, 12.59], [2.221, 5.603, 16.369], [5.821, 9.727, 10.299], [7.615, 5.301, 8.702], [2.109, 6.927, 8.44], [10.08, 1.79, 8.296], [5.949, 6.938, 10.347], [6.416, 6.373, 8.91], [4.412, 10.348, 8.259], [3.906, 3.559, 7.779], [4.159, 0.345, 6.723], [4.893, 1.34, 14.642], [7.928, 8.362, 10.934], [9.396, 4.462, 7.02], [4.237, 8.169, 14.687], [4.259, 1.31, 10.484], [6.806, 7.455, 6.414], [1.114, 6.364, 7.308], [6.284, 1.548, 8.793], [2.072, 2.208, 8.896], [2.573, 7.153, 5.278], [4.028, 4.717, 8.9], [5.128, 5.672, 8.247], [0.055, 3.834, 9.918], [10.239, 7.915, 9.481], [6.64, 1.864, 7.228], [7.368, 5.939, 6.158], [0.586, 5.688, 12.043], [1.39, 1.952, 12.37], [8.841, 5.015, 11.764], [5.549, 2.69, 14.07], [9.496, 8.738, 6.486], [3.752, 9.564, 5.831], [1.523, 3.654, 6.787], [4.106, 2.777, 11.288], [0.554, 2.342, 9.504], [4.465, 3.986, 10.251], [0.493, 5.216, 5.091], [9.382, 7.521, 12.94], [6.892, 3.44, 6.951], [7.174, 2.386, 14.006], [9.544, 8.254, 8.047], [1.056, 6.641, 5.716], [10.234, 8.904, 10.774], [1.375, 8.048, 9.294], [0.55, 1.461, 10.858], [3.296, 7.754, 7.695], [2.926, 1.389, 6.569], [8.011, 1.134, 6.831], [0.309, 2.753, 13.184], [9.69, 5.9, 12.988], [10.473, 7.84, 5.533], [5.292, 7.533, 5.798], [9.605, 1.288, 6.802], [10.063, 10.273, 6.421], [5.246, 0.496, 9.499], [0.107, 3.94, 6.083], [7.954, 8.522, 5.944], [10.096, 2.412, 5.694], [6.343, 8.365, 11.029], [5.929, 2.068, 20.312], [5.805, 0.397, 18.113], [2.044, 3.869, 22.164], [8.764, 0.368, 23.546], [7.148, 1.942, 18.616], [4.762, 7.373, 21.971], [3.517, 0.37, 23.556], [6.178, 2.119, 22.446], [7.767, 2.187, 16.779], [1.76, 9.108, 18.304], [2.098, 2.08, 18.251], [10.014, 3.872, 21.96], [6.227, 3.918, 18.442], [10.013, 0.371, 21.964], [4.813, 2.123, 23.922], [8.81, 2.387, 19.643], [4.763, 0.374, 21.968], [0.93, 5.62, 22.446], [0.482, 7.128, 18.226], [5.386, 4.11, 14.811], [0.627, 0.529, 18.338], [10.012, 7.371, 21.961], [2.043, 7.372, 22.166], [3.142, 0.189, 18.055], [10.061, 2.122, 23.92], [7.621, 9.121, 23.97], [7.62, 5.616, 23.975], [6.934, 9.116, 18.313], [6.178, 9.12, 22.448], [7.63, 5.89, 16.748], [7.56, 9.152, 16.46], [2.37, 2.12, 23.982], [9.925, 7.171, 19.874], [9.934, 0.552, 19.854], [0.774, 5.596, 20.316], [2.371, 9.12, 23.981], [8.801, 5.354, 19.651], [3.515, 7.37, 23.558], [7.292, 0.37, 22.154], [4.763, 3.877, 21.97], [2.043, 0.37, 22.168], [8.203, 0.038, 19.044], [0.93, 2.12, 22.45], [3.466, 2.064, 19.877], [7.133, 5.828, 18.641], [3.443, 5.618, 19.957], [10.062, 9.116, 23.92], [8.767, 7.366, 23.547], [10.142, 3.854, 19.861], [7.62, 2.117, 23.969], [4.441, 0.287, 19.777], [4.398, 7.432, 19.859], [0.929, 9.119, 22.449], [2.06, 5.605, 18.334], [7.293, 3.87, 22.156], [1.232, 9.067, 16.461], [0.672, 3.868, 18.134], [5.865, 9.126, 20.234], [7.29, 7.368, 22.162], [3.515, 3.87, 23.557], [10.062, 5.617, 23.917], [8.766, 3.867, 23.545], [0.774, 2.162, 20.332], [3.263, 9.146, 20.102], [4.812, 5.621, 23.932], [8.279, 7.711, 18.905], [2.37, 5.62, 23.977], [4.608, 3.862, 19.791], [0.335, 9.086, 20.126], [5.921, 5.702, 20.343], [4.814, 9.122, 23.927], [6.176, 5.618, 22.454], [2.836, 0.103, 15.417], [9.533, 5.338, 14.44], [2.046, 2.081, 16.316], [2.166, 9.837, 10.943], [3.329, 3.887, 18.192], [5.176, 2.839, 12.434], [8.671, 2.059, 12.359], [4.53, 6.129, 16.174], [8.844, 10.201, 12.7], [0.923, 3.898, 15.51], [6.876, 0.557, 15.581], [9.525, 7.671, 16.272], [5.714, 7.34, 18.224], [3.085, 7.445, 18.21], [2.016, 0.598, 12.894], [7.594, 4.064, 15.606]]}, "run_times": ["melt and quench of 2 cells with the learned potential PET-MAD, 64 runs (160 atoms): 2,532 to 5,174 s each on 4 vCPUs (AMD EPYC, Intel Xeon).", "r²SCAN relaxation, 127 runs (160 atoms): 103 to 1,049 s each on 16 vCPUs (AMD EPYC, Intel Xeon).", "HSE06 single point, 4 runs (160 atoms): 415 to 643 s each on 16 vCPUs (AMD EPYC)."]}